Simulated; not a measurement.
{"material": "amorphous Mg₀.₅Sr₀.₅O₀.₆₁N₀.₂₆ on GaN", "family": "amorphous insulators on GaN and silicon carbide", "design": {"channel": "GaN", "host": "Mg", "guest": "Sr", "share": 0.5, "nitrogen": 0.3}, "what": "one periodic stack of amorphous Mg₀.₅Sr₀.₅O₀.₆₁N₀.₂₆ and GaN(0001), with two interfaces", "formula": "Ga120Mg34Sr34H18N140O47", "method": "Quenched from the melt with the learned potential PET-MAD, and partly relaxed in r²SCAN with the channel's inner planes held. The barriers use this stack's line-up, HSE06 edges for the channel, and dielectric-dependent PBE0 edges for the vibrating glass. The channel is two mirrored halves, whose backs are capped with hydrogen and face each other across a gap.", "check_against_measurements": {"summary": "Barriers for holes were compared with 18 photoemission values from three groups, mostly of simple oxides on GaN. A change of insulator within one group's values was 0.63 eV off, against 1.03 eV for predicting no change, but among the metal oxides alone it was hardly better than predicting no change. Barriers for electrons failed the same check (1.6 eV off, no better than no change), and oxynitrides, the interface's own dipole and the other properties are unchecked.", "properties": {"barrier for holes": {"bar": "missed, with an error in a change of 0.63 eV, where 0.5 was allowed and predicting no change gives 1.03", "least_change_taken_as_resolved": "0.65 eV"}}, "failed": {"barrier for electrons": "an error in a change of 1.63 eV, against a bar of 0.50 and 1.60 for predicting no change"}}, "caveats": ["By our own rule, a cell is partly crystallised if its cations' strongest Bragg peak is over half a perfect crystal's. Glassy ones have 0.15 to 0.4 of it, and some lie between.", "The hybrid's gaps of these glasses can miss those of real films by about 2 eV either way. Silica's is 9.9 eV against a measured 8.9 (Afanas'ev and Stesmans, 2000), and MgO's barriers on GaN are 2.3 eV for holes and 0.1 for electrons, against a measured 1.2 and 2.8 (Supardan and colleagues, 2019)."], "why_null": "On GaN, this method put the conduction edge about 3 eV too low for MgO, and 1.5 eV too high for an oxide of Al and Ti, so it gives no barrier for electrons for insulators like those.", "caution": "Some of these results are doubtful; see the notes after them.", "against_photoemission": "This very pair wasn't compared. In the check's MgO on GaN, the insulator's conduction edge over the channel's valence edge is 2.91 eV below one group's measured value, and the barrier for holes is 1.12 eV above one group's measured value. Nitrogen moves the valence edge, and this design may miss by another amount.", "quench_ps": 13.8, "partly_crystallised": false, "strongest_bragg_peak_of_the_cations": 0.162, "barriers_ev": {"electrons": null, "holes": -0.544}, "r2scan_gap_at_one_k_point_ev": 0.975, "largest_force_left_ev_angstrom": 0.122, "structure_from_learned_potential": {"lattice_angstrom": [[9.567, 5.524, 0.0], [-9.567, 5.524, 0.0], [0.0, 0.0, 53.686]], "sites_fractional": [["Ga", 0.005, 0.5081, 0.5176], ["Ga", 0.1834, 0.8447, 0.5274], ["Ga", 0.9899, 0.9919, 0.5231], ["Ga", 0.143, 0.3277, 0.5247], ["Ga", 0.3112, 0.643, 0.525], ["Ga", 0.3279, 0.1772, 0.5218], ["Ga", 0.5012, 0.4995, 0.5252], ["Ga", 0.6648, 0.8334, 0.5148], ["Ga", 0.5102, 0.9969, 0.5215], ["Ga", 0.6556, 0.32, 0.526], ["Ga", 0.845, 0.666, 0.5283], ["Ga", 0.8568, 0.1855, 0.5224], ["N", 0.1694, 0.6776, 0.5101], ["N", 0.3437, 0.0108, 0.5118], ["N", 0.1543, 0.1642, 0.5114], ["N", 0.3279, 0.4875, 0.5122], ["N", 0.4893, 0.8189, 0.5108], ["N", 0.5018, 0.3375, 0.5107], ["N", 0.6732, 0.6677, 0.5129], ["N", 0.8314, 0.0037, 0.5099], ["N", 0.6769, 0.1668, 0.5112], ["N", 0.828, 0.4952, 0.5128], ["N", 0.0065, 0.8317, 0.5127], ["N", 0.0047, 0.3474, 0.5063], ["Ga", 0.1683, 0.6699, 0.4739], ["Ga", 0.3333, 0.0008, 0.4751], ["Ga", 0.165, 0.1669, 0.4747], ["Ga", 0.3323, 0.4976, 0.4755], ["Ga", 0.496, 0.8312, 0.4736], ["Ga", 0.5006, 0.3338, 0.4747], ["Ga", 0.6678, 0.6635, 0.4746], ["Ga", 0.8357, 0.0028, 0.4733], ["Ga", 0.6687, 0.1679, 0.4748], ["Ga", 0.831, 0.499, 0.475], ["Ga", 0.0015, 0.8321, 0.4759], ["Ga", 0.0011, 0.3344, 0.4717], ["N", 0.0, 0.5, 0.4623], ["N", 0.1667, 0.8333, 0.4623], ["N", 0.0, 0.0, 0.4623], ["N", 0.1667, 0.3333, 0.4623], ["N", 0.3333, 0.6667, 0.4623], ["N", 0.3333, 0.1667, 0.4623], ["N", 0.5, 0.5, 0.4623], ["N", 0.6667, 0.8333, 0.4623], ["N", 0.5, 0.0, 0.4623], ["N", 0.6667, 0.3333, 0.4623], ["N", 0.8333, 0.6667, 0.4623], ["N", 0.8333, 0.1667, 0.4623], ["Ga", 0.0, 0.5, 0.4259], ["Ga", 0.1667, 0.8333, 0.4259], ["Ga", 0.0, 0.0, 0.4259], ["Ga", 0.1667, 0.3333, 0.4259], ["Ga", 0.3333, 0.6667, 0.4259], ["Ga", 0.3333, 0.1667, 0.4259], ["Ga", 0.5, 0.5, 0.4259], ["Ga", 0.6667, 0.8333, 0.4259], ["Ga", 0.5, 0.0, 0.4259], ["Ga", 0.6667, 0.3333, 0.4259], ["Ga", 0.8333, 0.6667, 0.4259], ["Ga", 0.8333, 0.1667, 0.4259], ["N", 0.1667, 0.6667, 0.4139], ["N", 0.3333, 1.0, 0.4139], ["N", 0.1667, 0.1667, 0.4139], ["N", 0.3333, 0.5, 0.4139], ["N", 0.5, 0.8333, 0.4139], ["N", 0.5, 0.3333, 0.4139], ["N", 0.6667, 0.6667, 0.4139], ["N", 0.8333, 1.0, 0.4139], ["N", 0.6667, 0.1667, 0.4139], ["N", 0.8333, 0.5, 0.4139], ["N", 0.0, 0.8333, 0.4139], ["N", 1.0, 0.3333, 0.4139], ["Ga", 0.1667, 0.6667, 0.3775], ["Ga", 0.3333, 1.0, 0.3775], ["Ga", 0.1667, 0.1667, 0.3775], ["Ga", 0.3333, 0.5, 0.3775], ["Ga", 0.5, 0.8333, 0.3775], ["Ga", 0.5, 0.3333, 0.3775], ["Ga", 0.6667, 0.6667, 0.3775], ["Ga", 0.8333, 1.0, 0.3775], ["Ga", 0.6667, 0.1667, 0.3775], ["Ga", 0.8333, 0.5, 0.3775], ["Ga", 0.0, 0.8333, 0.3775], ["Ga", 1.0, 0.3333, 0.3775], ["N", 0.0, 0.5, 0.3656], ["N", 0.1667, 0.8333, 0.3656], ["N", 0.0, 0.0, 0.3656], ["N", 0.1667, 0.3333, 0.3656], ["N", 0.3333, 0.6667, 0.3656], ["N", 0.3333, 0.1667, 0.3656], ["N", 0.5, 0.5, 0.3656], ["N", 0.6667, 0.8333, 0.3656], ["N", 0.5, 0.0, 0.3656], ["N", 0.6667, 0.3333, 0.3656], ["N", 0.8333, 0.6667, 0.3656], ["N", 0.8333, 0.1667, 0.3656], ["Ga", 0.0, 0.5, 0.3291], ["Ga", 0.1667, 0.8333, 0.3291], ["Ga", 0.0, 0.0, 0.3291], ["Ga", 0.1667, 0.3333, 0.3291], ["Ga", 0.3333, 0.6667, 0.3291], ["Ga", 0.3333, 0.1667, 0.3291], ["Ga", 0.5, 0.5, 0.3291], ["Ga", 0.6667, 0.8333, 0.3291], ["Ga", 0.5, 0.0, 0.3291], ["Ga", 0.6667, 0.3333, 0.3291], ["Ga", 0.8333, 0.6667, 0.3291], ["Ga", 0.8333, 0.1667, 0.3291], ["N", 0.1667, 0.6667, 0.3172], ["N", 0.3333, 1.0, 0.3172], ["N", 0.1667, 0.1667, 0.3172], ["N", 0.3333, 0.5, 0.3172], ["N", 0.5, 0.8333, 0.3172], ["N", 0.5, 0.3333, 0.3172], ["N", 0.6667, 0.6667, 0.3172], ["N", 0.8333, 1.0, 0.3172], ["N", 0.6667, 0.1667, 0.3172], ["N", 0.8333, 0.5, 0.3172], ["N", 0.0, 0.8333, 0.3172], ["N", 1.0, 0.3333, 0.3172], ["H", 0.3333, 1.0, 0.2982], ["H", 0.1667, 0.1667, 0.2982], ["H", 0.3333, 0.5, 0.2982], ["H", 0.5, 0.8333, 0.2982], ["H", 0.6667, 0.6667, 0.2982], ["H", 0.6667, 0.1667, 0.2982], ["H", 0.8333, 0.5, 0.2982], ["H", 0.0, 0.8333, 0.2982], ["H", 1.0, 0.3333, 0.2982], ["Ga", 0.9986, 0.5013, 0.0006], ["Ga", 0.17, 0.8354, 0.0122], ["Ga", 0.0254, 0.0079, 1.0], ["Ga", 0.1617, 0.3333, 1.0], ["Ga", 0.3345, 0.673, 0.9978], ["Ga", 0.3165, 0.1529, 0.0004], ["Ga", 0.4877, 0.4901, 0.9971], ["Ga", 0.6712, 0.8368, 0.9989], ["Ga", 0.5021, 0.0056, 0.0003], ["Ga", 0.6608, 0.331, 0.9982], ["Ga", 0.8327, 0.6634, 0.9985], ["Ga", 0.8343, 0.1698, 0.9976], ["N", 0.1667, 0.6658, 0.0132], ["N", 0.3373, 0.0027, 0.0144], ["N", 0.1682, 0.1762, 0.0143], ["N", 0.3301, 0.5029, 0.0112], ["N", 0.5049, 0.8374, 0.0116], ["N", 0.4894, 0.3245, 0.0102], ["N", 0.6631, 0.6624, 0.0093], ["N", 0.8456, 0.003, 0.0092], ["N", 0.6705, 0.17, 0.0116], ["N", 0.8294, 0.4991, 0.0118], ["N", 0.9975, 0.8308, 0.0125], ["N", 0.9963, 0.3339, 0.0119], ["Ga", 0.167, 0.6618, 0.0497], ["Ga", 0.3385, 0.0048, 0.0504], ["Ga", 0.1671, 0.1686, 0.0495], ["Ga", 0.3333, 0.5001, 0.0475], ["Ga", 0.5004, 0.8334, 0.0478], ["Ga", 0.4991, 0.333, 0.0473], ["Ga", 0.6651, 0.6654, 0.0471], ["Ga", 0.835, 0.0013, 0.0472], ["Ga", 0.6684, 0.1682, 0.0478], ["Ga", 0.8324, 0.4995, 0.0479], ["Ga", 0.9949, 0.8327, 0.0496], ["Ga", 0.9993, 0.3323, 0.0481], ["N", 0.0, 0.5, 0.0603], ["N", 0.1667, 0.8333, 0.0603], ["N", 0.0, 0.0, 0.0603], ["N", 0.1667, 0.3333, 0.0603], ["N", 0.3333, 0.6667, 0.0603], ["N", 0.3333, 0.1667, 0.0603], ["N", 0.5, 0.5, 0.0603], ["N", 0.6667, 0.8333, 0.0603], ["N", 0.5, 0.0, 0.0603], ["N", 0.6667, 0.3333, 0.0603], ["N", 0.8333, 0.6667, 0.0603], ["N", 0.8333, 0.1667, 0.0603], ["Ga", 0.0, 0.5, 0.0968], ["Ga", 0.1667, 0.8333, 0.0968], ["Ga", 0.0, 0.0, 0.0968], ["Ga", 0.1667, 0.3333, 0.0968], ["Ga", 0.3333, 0.6667, 0.0968], ["Ga", 0.3333, 0.1667, 0.0968], ["Ga", 0.5, 0.5, 0.0968], ["Ga", 0.6667, 0.8333, 0.0968], ["Ga", 0.5, 0.0, 0.0968], ["Ga", 0.6667, 0.3333, 0.0968], ["Ga", 0.8333, 0.6667, 0.0968], ["Ga", 0.8333, 0.1667, 0.0968], ["N", 0.1667, 0.6667, 0.1087], ["N", 0.3333, 1.0, 0.1087], ["N", 0.1667, 0.1667, 0.1087], ["N", 0.3333, 0.5, 0.1087], ["N", 0.5, 0.8333, 0.1087], ["N", 0.5, 0.3333, 0.1087], ["N", 0.6667, 0.6667, 0.1087], ["N", 0.8333, 1.0, 0.1087], ["N", 0.6667, 0.1667, 0.1087], ["N", 0.8333, 0.5, 0.1087], ["N", 0.0, 0.8333, 0.1087], ["N", 1.0, 0.3333, 0.1087], ["Ga", 0.1667, 0.6667, 0.1451], ["Ga", 0.3333, 1.0, 0.1451], ["Ga", 0.1667, 0.1667, 0.1451], ["Ga", 0.3333, 0.5, 0.1451], ["Ga", 0.5, 0.8333, 0.1451], ["Ga", 0.5, 0.3333, 0.1451], ["Ga", 0.6667, 0.6667, 0.1451], ["Ga", 0.8333, 1.0, 0.1451], ["Ga", 0.6667, 0.1667, 0.1451], ["Ga", 0.8333, 0.5, 0.1451], ["Ga", 0.0, 0.8333, 0.1451], ["Ga", 1.0, 0.3333, 0.1451], ["N", 0.0, 0.5, 0.1571], ["N", 0.1667, 0.8333, 0.1571], ["N", 0.0, 0.0, 0.1571], ["N", 0.1667, 0.3333, 0.1571], ["N", 0.3333, 0.6667, 0.1571], ["N", 0.3333, 0.1667, 0.1571], ["N", 0.5, 0.5, 0.1571], ["N", 0.6667, 0.8333, 0.1571], ["N", 0.5, 0.0, 0.1571], ["N", 0.6667, 0.3333, 0.1571], ["N", 0.8333, 0.6667, 0.1571], ["N", 0.8333, 0.1667, 0.1571], ["Ga", 0.0, 0.5, 0.1935], ["Ga", 0.1667, 0.8333, 0.1935], ["Ga", 0.0, 0.0, 0.1935], ["Ga", 0.1667, 0.3333, 0.1935], ["Ga", 0.3333, 0.6667, 0.1935], ["Ga", 0.3333, 0.1667, 0.1935], ["Ga", 0.5, 0.5, 0.1935], ["Ga", 0.6667, 0.8333, 0.1935], ["Ga", 0.5, 0.0, 0.1935], ["Ga", 0.6667, 0.3333, 0.1935], ["Ga", 0.8333, 0.6667, 0.1935], ["Ga", 0.8333, 0.1667, 0.1935], ["N", 0.1667, 0.6667, 0.2054], ["N", 0.3333, 1.0, 0.2054], ["N", 0.1667, 0.1667, 0.2054], ["N", 0.3333, 0.5, 0.2054], ["N", 0.5, 0.8333, 0.2054], ["N", 0.5, 0.3333, 0.2054], ["N", 0.6667, 0.6667, 0.2054], ["N", 0.8333, 1.0, 0.2054], ["N", 0.6667, 0.1667, 0.2054], ["N", 0.8333, 0.5, 0.2054], ["N", 0.0, 0.8333, 0.2054], ["N", 1.0, 0.3333, 0.2054], ["H", 0.3333, 1.0, 0.2244], ["H", 0.1667, 0.1667, 0.2244], ["H", 0.3333, 0.5, 0.2244], ["H", 0.5, 0.8333, 0.2244], ["H", 0.6667, 0.6667, 0.2244], ["H", 0.6667, 0.1667, 0.2244], ["H", 0.8333, 0.5, 0.2244], ["H", 0.0, 0.8333, 0.2244], ["H", 1.0, 0.3333, 0.2244], ["O", 0.9428, 0.9546, 0.5563], ["N", 0.7286, 0.7301, 0.8989], ["Mg", 0.539, 0.5333, 0.8037], ["Mg", 0.3641, 0.1036, 0.7413], ["Sr", 0.8229, 0.4887, 0.8267], ["Sr", 0.1161, 0.1615, 0.5789], ["Sr", 0.8146, 0.5261, 0.7614], ["N", 0.2374, 0.5897, 0.5576], ["Mg", 0.5523, 0.9585, 0.6989], ["O", 0.2951, 0.1844, 0.7677], ["Sr", 0.224, 0.1321, 0.6919], ["Sr", 0.621, 0.1754, 0.9345], ["Sr", 0.6558, 0.6543, 0.9433], ["O", 0.1693, 0.4827, 0.6894], ["O", 0.4912, 0.5769, 0.6547], ["N", 0.1753, 0.9627, 0.7225], ["O", 0.678, 0.6091, 0.8306], ["N", 0.2278, 0.8844, 0.5631], ["O", 0.9622, 0.3932, 0.8083], ["Sr", 0.9649, 0.2729, 0.6996], ["Mg", 0.1861, 0.6037, 0.7189], ["O", 0.0436, 0.4794, 0.875], ["Mg", 0.6893, 0.6293, 0.6546], ["O", 0.4207, 0.2707, 0.7163], ["Mg", 0.1509, 0.4014, 0.8911], ["Sr", 0.4403, 0.4284, 0.7512], ["O", 0.7652, 0.7619, 0.6252], ["Sr", 0.046, 0.0576, 0.7547], ["Sr", 0.2374, 0.1701, 0.9336], ["O", 0.0072, 0.5149, 0.9665], ["Sr", 0.1433, 0.4662, 0.7737], ["O", 0.4858, 0.0152, 0.967], ["Sr", 0.0141, 0.5548, 0.6679], ["Sr", 0.6309, 0.5326, 0.8717], ["Sr", 0.1195, 0.0393, 0.8462], ["O", 0.6624, 0.3505, 0.9646], ["O", 0.8627, 0.6736, 0.9637], ["O", 0.1772, 0.4888, 0.9231], ["N", 0.142, 0.7629, 0.9119], ["O", 0.7677, 0.5078, 0.6538], ["O", 0.836, 0.0856, 0.6178], ["O", 0.5194, 0.9787, 0.5557], ["N", 0.0083, 0.626, 0.7143], ["N", 0.6648, 0.8809, 0.7257], ["Mg", 0.818, 0.0986, 0.655], ["Mg", 0.7113, 0.7495, 0.7474], ["N", 0.1293, 0.2354, 0.8744], ["Sr", 0.2364, 0.9084, 0.7962], ["Mg", 0.0352, 0.8533, 0.5697], ["O", 0.3204, 0.4299, 0.8019], ["O", 0.1445, 0.3174, 0.9656], ["Mg", 0.3462, 0.9322, 0.9033], ["Sr", 0.4287, 0.6217, 0.6965], ["Sr", 0.8541, 0.163, 0.7957], ["Mg", 0.0598, 0.4351, 0.5759], ["Mg", 0.0319, 0.5535, 0.9086], ["O", 0.147, 0.3671, 0.6061], ["Mg", 0.2949, 0.4955, 0.9549], ["Sr", 0.1603, 0.7299, 0.8605], ["O", 0.9154, 0.7863, 0.7598], ["Mg", 0.2481, 0.2221, 0.8009], ["O", 0.7966, 0.7461, 0.6836], ["Mg", 0.9803, 0.8749, 0.6696], ["Sr", 0.7165, 0.7571, 0.5758], ["Sr", 0.3659, 0.5369, 0.5864], ["Sr", 0.6109, 0.8872, 0.8856], ["N", 0.9815, 0.252, 0.5523], ["Mg", 0.8584, 0.678, 0.7109], ["Mg", 0.2868, 0.6954, 0.9275], ["Sr", 0.9307, 0.6705, 0.6167], ["Mg", 0.772, 0.9055, 0.6926], ["O", 0.1762, 0.7082, 0.7661], ["O", 0.0372, 0.7805, 0.8284], ["Mg", 0.0009, 0.3533, 0.9493], ["N", 0.6264, 0.2821, 0.5608], ["O", 0.4544, 0.475, 0.9631], ["Mg", 0.802, 0.4574, 0.5713], ["Mg", 0.1998, 0.8363, 0.6957], ["N", 0.0243, 0.0973, 0.8073], ["Mg", 0.9622, 0.3074, 0.6216], ["O", 0.523, 0.5161, 0.5598], ["O", 0.715, 0.3653, 0.8641], ["O", 0.9551, 0.2347, 0.7527], ["N", 0.1317, 0.8377, 0.6587], ["N", 0.9859, 0.0166, 0.9249], ["Sr", 0.1237, 0.7973, 0.9575], ["Mg", 0.8343, 0.3221, 0.8847], ["Sr", 0.6775, 0.3106, 0.6293], ["O", 0.6079, 0.6893, 0.7785], ["Mg", 0.9124, 0.9623, 0.625], ["Sr", 0.2594, 0.9914, 0.6203], ["N", 0.8922, 0.4124, 0.5998], ["Mg", 0.3594, 0.8007, 0.5699], ["O", 0.4657, 0.8627, 0.9197], ["N", 0.9671, 0.0553, 0.6711], ["N", 0.3449, 0.135, 0.8224], ["O", 0.8615, 0.3999, 0.9211], ["O", 0.6166, 0.4108, 0.7878], ["O", 0.6861, 0.5651, 0.7299], ["Sr", 0.6403, 0.3655, 0.6984], ["Mg", 0.9295, 0.832, 0.9091], ["Sr", 0.4378, 0.7921, 0.7566], ["O", 0.6485, 0.9426, 0.6697], ["O", 0.6658, 0.1687, 0.7043], ["O", 0.0406, 0.9362, 0.604], ["Sr", 0.7433, 0.1356, 0.5767], ["N", 0.8648, 0.6579, 0.5639], ["O", 0.3944, 0.903, 0.8688], ["Mg", 0.4824, 0.2055, 0.7905], ["O", 0.1776, 0.0386, 0.975], ["Mg", 0.8364, 0.4887, 0.9521], ["O", 0.354, 0.7989, 0.7049], ["Sr", 0.5661, 0.8011, 0.634], ["Sr", 0.7034, 0.114, 0.7436], ["Mg", 0.8518, 0.017, 0.9494], ["Sr", 0.1251, 0.36, 0.835], ["Mg", 0.0867, 0.7811, 0.7433], ["O", 0.4913, 0.7781, 0.5928], ["Sr", 0.482, 0.1502, 0.861], ["O", 0.4095, 0.1279, 0.9083], ["N", 0.4148, 0.2564, 0.6133], ["Mg", 0.4128, 0.0784, 0.5617], ["Sr", 0.8453, 0.8082, 0.806], ["O", 0.3242, 0.1966, 0.5562], ["Mg", 0.9554, 0.1123, 0.8951], ["N", 0.3295, 0.6869, 0.9636], ["O", 0.6793, 0.86, 0.964], ["Sr", 0.3043, 0.3619, 0.6391], ["Mg", 0.4877, 0.3353, 0.5763], ["O", 0.84, 0.1755, 0.9626], ["O", 0.7854, 0.1283, 0.8919], ["N", 0.484, 0.0528, 0.7678], ["O", 0.3105, 0.5526, 0.7387], ["Mg", 0.5061, 0.8628, 0.9552], ["O", 0.8877, 0.2985, 0.6557]]}, "structure_after_r2scan": {"lattice_angstrom": [[9.567, 5.524, 0.0], [-9.567, 5.524, 0.0], [0.0, 0.0, 53.686]], "sites_fractional": [["Ga", 0.0051, 0.5073, 0.5183], ["Ga", 0.1819, 0.8428, 0.5271], ["Ga", 0.9884, 0.99, 0.5232], ["Ga", 0.142, 0.3257, 0.5247], ["Ga", 0.3104, 0.6418, 0.5248], ["Ga", 0.3262, 0.1762, 0.5219], ["Ga", 0.4997, 0.498, 0.5251], ["Ga", 0.664, 0.8321, 0.5148], ["Ga", 0.5089, 0.9954, 0.5216], ["Ga", 0.6531, 0.3173, 0.5258], ["Ga", 0.8424, 0.6636, 0.5283], ["Ga", 0.8562, 0.1839, 0.5222], ["N", 0.1686, 0.6763, 0.5099], ["N", 0.3431, 0.0104, 0.5118], ["N", 0.1528, 0.1626, 0.5113], ["N", 0.327, 0.4864, 0.5121], ["N", 0.4886, 0.818, 0.5107], ["N", 0.5, 0.3359, 0.5107], ["N", 0.6718, 0.6663, 0.5127], ["N", 0.8307, 0.0024, 0.5099], ["N", 0.6757, 0.1647, 0.5112], ["N", 0.8274, 0.4933, 0.5128], ["N", 0.0048, 0.8302, 0.5125], ["N", 0.0044, 0.3467, 0.5064], ["Ga", 0.1679, 0.6696, 0.474], ["Ga", 0.3334, 0.0009, 0.4752], ["Ga", 0.1647, 0.1668, 0.4748], ["Ga", 0.3321, 0.4973, 0.4755], ["Ga", 0.4957, 0.831, 0.4737], ["Ga", 0.5003, 0.3337, 0.4747], ["Ga", 0.6677, 0.6632, 0.4747], ["Ga", 0.8356, 0.0027, 0.4734], ["Ga", 0.6687, 0.1677, 0.4749], ["Ga", 0.8312, 0.4987, 0.4753], ["Ga", 0.0014, 0.8319, 0.4759], ["Ga", 0.0013, 0.3347, 0.4719], ["N", 0.0, 0.5, 0.4623], ["N", 0.1667, 0.8333, 0.4623], ["N", 0.0, 0.0, 0.4623], ["N", 0.1667, 0.3333, 0.4623], ["N", 0.3333, 0.6667, 0.4623], ["N", 0.3333, 0.1667, 0.4623], ["N", 0.5, 0.5, 0.4623], ["N", 0.6667, 0.8333, 0.4623], ["N", 0.5, 0.0, 0.4623], ["N", 0.6667, 0.3333, 0.4623], ["N", 0.8333, 0.6667, 0.4623], ["N", 0.8333, 0.1667, 0.4623], ["Ga", 0.0, 0.5, 0.4259], ["Ga", 0.1667, 0.8333, 0.4259], ["Ga", 0.0, 0.0, 0.4259], ["Ga", 0.1667, 0.3333, 0.4259], ["Ga", 0.3333, 0.6667, 0.4259], ["Ga", 0.3333, 0.1667, 0.4259], ["Ga", 0.5, 0.5, 0.4259], ["Ga", 0.6667, 0.8333, 0.4259], ["Ga", 0.5, 0.0, 0.4259], ["Ga", 0.6667, 0.3333, 0.4259], ["Ga", 0.8333, 0.6667, 0.4259], ["Ga", 0.8333, 0.1667, 0.4259], ["N", 0.1667, 0.6667, 0.4139], ["N", 0.3333, 1.0, 0.4139], ["N", 0.1667, 0.1667, 0.4139], ["N", 0.3333, 0.5, 0.4139], ["N", 0.5, 0.8333, 0.4139], ["N", 0.5, 0.3333, 0.4139], ["N", 0.6667, 0.6667, 0.4139], ["N", 0.8333, 1.0, 0.4139], ["N", 0.6667, 0.1667, 0.4139], ["N", 0.8333, 0.5, 0.4139], ["N", 0.0, 0.8333, 0.4139], ["N", 1.0, 0.3333, 0.4139], ["Ga", 0.1667, 0.6667, 0.3775], ["Ga", 0.3333, 1.0, 0.3775], ["Ga", 0.1667, 0.1667, 0.3775], ["Ga", 0.3333, 0.5, 0.3775], ["Ga", 0.5, 0.8333, 0.3775], ["Ga", 0.5, 0.3333, 0.3775], ["Ga", 0.6667, 0.6667, 0.3775], ["Ga", 0.8333, 1.0, 0.3775], ["Ga", 0.6667, 0.1667, 0.3775], ["Ga", 0.8333, 0.5, 0.3775], ["Ga", 0.0, 0.8333, 0.3775], ["Ga", 1.0, 0.3333, 0.3775], ["N", 0.0, 0.5, 0.3656], ["N", 0.1667, 0.8333, 0.3656], ["N", 0.0, 0.0, 0.3656], ["N", 0.1667, 0.3333, 0.3656], ["N", 0.3333, 0.6667, 0.3656], ["N", 0.3333, 0.1667, 0.3656], ["N", 0.5, 0.5, 0.3656], ["N", 0.6667, 0.8333, 0.3656], ["N", 0.5, 0.0, 0.3656], ["N", 0.6667, 0.3333, 0.3656], ["N", 0.8333, 0.6667, 0.3656], ["N", 0.8333, 0.1667, 0.3656], ["Ga", 0.0, 0.5, 0.3291], ["Ga", 0.1667, 0.8333, 0.3291], ["Ga", 0.0, 0.0, 0.3291], ["Ga", 0.1667, 0.3333, 0.3291], ["Ga", 0.3333, 0.6667, 0.3291], ["Ga", 0.3333, 0.1667, 0.3291], ["Ga", 0.5, 0.5, 0.3291], ["Ga", 0.6667, 0.8333, 0.3291], ["Ga", 0.5, 0.0, 0.3291], ["Ga", 0.6667, 0.3333, 0.3291], ["Ga", 0.8333, 0.6667, 0.3291], ["Ga", 0.8333, 0.1667, 0.3291], ["N", 0.1667, 0.6667, 0.3172], ["N", 0.3333, 1.0, 0.3172], ["N", 0.1667, 0.1667, 0.3172], ["N", 0.3333, 0.5, 0.3172], ["N", 0.5, 0.8333, 0.3172], ["N", 0.5, 0.3333, 0.3172], ["N", 0.6667, 0.6667, 0.3172], ["N", 0.8333, 1.0, 0.3172], ["N", 0.6667, 0.1667, 0.3172], ["N", 0.8333, 0.5, 0.3172], ["N", 0.0, 0.8333, 0.3172], ["N", 1.0, 0.3333, 0.3172], ["H", 0.3333, 1.0, 0.2982], ["H", 0.1667, 0.1667, 0.2982], ["H", 0.3333, 0.5, 0.2982], ["H", 0.5, 0.8333, 0.2982], ["H", 0.6667, 0.6667, 0.2982], ["H", 0.6667, 0.1667, 0.2982], ["H", 0.8333, 0.5, 0.2982], ["H", 0.0, 0.8333, 0.2982], ["H", 1.0, 0.3333, 0.2982], ["Ga", 0.0004, 0.5025, 0.0004], ["Ga", 0.171, 0.8337, 0.0076], ["Ga", 0.0246, 0.0095, 0.0006], ["Ga", 0.1601, 0.3317, 0.9999], ["Ga", 0.3385, 0.6711, 0.9982], ["Ga", 0.3163, 0.1547, 0.9997], ["Ga", 0.4858, 0.4864, 0.9973], ["Ga", 0.6722, 0.8362, 0.9991], ["Ga", 0.503, 0.0062, 0.0005], ["Ga", 0.6614, 0.3303, 0.9983], ["Ga", 0.8299, 0.6614, 0.9983], ["Ga", 0.8341, 0.1692, 0.9973], ["N", 0.1695, 0.6664, 0.0127], ["N", 0.3353, 0.002, 0.0135], ["N", 0.1692, 0.1765, 0.0145], ["N", 0.3297, 0.4993, 0.0116], ["N", 0.5074, 0.8389, 0.0119], ["N", 0.4904, 0.3233, 0.0104], ["N", 0.6616, 0.6609, 0.0095], ["N", 0.8457, 0.0035, 0.0095], ["N", 0.6717, 0.1703, 0.0117], ["N", 0.8301, 0.4994, 0.0117], ["N", 0.9982, 0.8299, 0.0115], ["N", 0.9955, 0.3334, 0.0119], ["Ga", 0.1674, 0.6639, 0.0491], ["Ga", 0.3364, 0.003, 0.0496], ["Ga", 0.1676, 0.169, 0.0495], ["Ga", 0.333, 0.4996, 0.0476], ["Ga", 0.5008, 0.8337, 0.0478], ["Ga", 0.4988, 0.3324, 0.0473], ["Ga", 0.6648, 0.6651, 0.047], ["Ga", 0.835, 0.0015, 0.0472], ["Ga", 0.6686, 0.1682, 0.0478], ["Ga", 0.8324, 0.4994, 0.0478], ["Ga", 0.9969, 0.8323, 0.0489], ["Ga", 0.9991, 0.3325, 0.0479], ["N", 0.0, 0.5, 0.0603], ["N", 0.1667, 0.8333, 0.0603], ["N", 0.0, 0.0, 0.0603], ["N", 0.1667, 0.3333, 0.0603], ["N", 0.3333, 0.6667, 0.0603], ["N", 0.3333, 0.1667, 0.0603], ["N", 0.5, 0.5, 0.0603], ["N", 0.6667, 0.8333, 0.0603], ["N", 0.5, 0.0, 0.0603], ["N", 0.6667, 0.3333, 0.0603], ["N", 0.8333, 0.6667, 0.0603], ["N", 0.8333, 0.1667, 0.0603], ["Ga", 0.0, 0.5, 0.0968], ["Ga", 0.1667, 0.8333, 0.0968], ["Ga", 0.0, 0.0, 0.0968], ["Ga", 0.1667, 0.3333, 0.0968], ["Ga", 0.3333, 0.6667, 0.0968], ["Ga", 0.3333, 0.1667, 0.0968], ["Ga", 0.5, 0.5, 0.0968], ["Ga", 0.6667, 0.8333, 0.0968], ["Ga", 0.5, 0.0, 0.0968], ["Ga", 0.6667, 0.3333, 0.0968], ["Ga", 0.8333, 0.6667, 0.0968], ["Ga", 0.8333, 0.1667, 0.0968], ["N", 0.1667, 0.6667, 0.1087], ["N", 0.3333, 1.0, 0.1087], ["N", 0.1667, 0.1667, 0.1087], ["N", 0.3333, 0.5, 0.1087], ["N", 0.5, 0.8333, 0.1087], ["N", 0.5, 0.3333, 0.1087], ["N", 0.6667, 0.6667, 0.1087], ["N", 0.8333, 1.0, 0.1087], ["N", 0.6667, 0.1667, 0.1087], ["N", 0.8333, 0.5, 0.1087], ["N", 0.0, 0.8333, 0.1087], ["N", 1.0, 0.3333, 0.1087], ["Ga", 0.1667, 0.6667, 0.1451], ["Ga", 0.3333, 1.0, 0.1451], ["Ga", 0.1667, 0.1667, 0.1451], ["Ga", 0.3333, 0.5, 0.1451], ["Ga", 0.5, 0.8333, 0.1451], ["Ga", 0.5, 0.3333, 0.1451], ["Ga", 0.6667, 0.6667, 0.1451], ["Ga", 0.8333, 1.0, 0.1451], ["Ga", 0.6667, 0.1667, 0.1451], ["Ga", 0.8333, 0.5, 0.1451], ["Ga", 0.0, 0.8333, 0.1451], ["Ga", 1.0, 0.3333, 0.1451], ["N", 0.0, 0.5, 0.1571], ["N", 0.1667, 0.8333, 0.1571], ["N", 0.0, 0.0, 0.1571], ["N", 0.1667, 0.3333, 0.1571], ["N", 0.3333, 0.6667, 0.1571], ["N", 0.3333, 0.1667, 0.1571], ["N", 0.5, 0.5, 0.1571], ["N", 0.6667, 0.8333, 0.1571], ["N", 0.5, 0.0, 0.1571], ["N", 0.6667, 0.3333, 0.1571], ["N", 0.8333, 0.6667, 0.1571], ["N", 0.8333, 0.1667, 0.1571], ["Ga", 0.0, 0.5, 0.1935], ["Ga", 0.1667, 0.8333, 0.1935], ["Ga", 0.0, 0.0, 0.1935], ["Ga", 0.1667, 0.3333, 0.1935], ["Ga", 0.3333, 0.6667, 0.1935], ["Ga", 0.3333, 0.1667, 0.1935], ["Ga", 0.5, 0.5, 0.1935], ["Ga", 0.6667, 0.8333, 0.1935], ["Ga", 0.5, 0.0, 0.1935], ["Ga", 0.6667, 0.3333, 0.1935], ["Ga", 0.8333, 0.6667, 0.1935], ["Ga", 0.8333, 0.1667, 0.1935], ["N", 0.1667, 0.6667, 0.2054], ["N", 0.3333, 1.0, 0.2054], ["N", 0.1667, 0.1667, 0.2054], ["N", 0.3333, 0.5, 0.2054], ["N", 0.5, 0.8333, 0.2054], ["N", 0.5, 0.3333, 0.2054], ["N", 0.6667, 0.6667, 0.2054], ["N", 0.8333, 1.0, 0.2054], ["N", 0.6667, 0.1667, 0.2054], ["N", 0.8333, 0.5, 0.2054], ["N", 0.0, 0.8333, 0.2054], ["N", 1.0, 0.3333, 0.2054], ["H", 0.3333, 1.0, 0.2244], ["H", 0.1667, 0.1667, 0.2244], ["H", 0.3333, 0.5, 0.2244], ["H", 0.5, 0.8333, 0.2244], ["H", 0.6667, 0.6667, 0.2244], ["H", 0.6667, 0.1667, 0.2244], ["H", 0.8333, 0.5, 0.2244], ["H", 0.0, 0.8333, 0.2244], ["H", 1.0, 0.3333, 0.2244], ["O", 0.9395, 0.9514, 0.5563], ["N", 0.675, 0.6915, 0.8964], ["Mg", 0.5443, 0.5213, 0.8018], ["Mg", 0.3642, 0.0841, 0.7414], ["Sr", 0.8613, 0.4991, 0.8308], ["Sr", 0.109, 0.1548, 0.5797], ["Sr", 0.8125, 0.5148, 0.7623], ["N", 0.2324, 0.5852, 0.5571], ["Mg", 0.561, 0.9456, 0.6995], ["O", 0.2944, 0.167, 0.7678], ["Sr", 0.2292, 0.1198, 0.6918], ["Sr", 0.6197, 0.1719, 0.9345], ["Sr", 0.6362, 0.6435, 0.9428], ["O", 0.1746, 0.4706, 0.6875], ["O", 0.4907, 0.5645, 0.6548], ["N", 0.1753, 0.9484, 0.7223], ["O", 0.6919, 0.5894, 0.8277], ["N", 0.2235, 0.8797, 0.5626], ["O", 0.9756, 0.3837, 0.8101], ["Sr", 0.9664, 0.2624, 0.6979], ["Mg", 0.1896, 0.5885, 0.7176], ["O", 0.0454, 0.4702, 0.8753], ["Mg", 0.6911, 0.6227, 0.6539], ["O", 0.4276, 0.2514, 0.7157], ["Mg", 0.1639, 0.4092, 0.8925], ["Sr", 0.4434, 0.41, 0.7501], ["O", 0.7578, 0.7542, 0.6243], ["Sr", 0.0509, 0.0426, 0.7548], ["Sr", 0.2483, 0.1832, 0.9235], ["O", 0.0044, 0.5122, 0.9666], ["Sr", 0.1488, 0.4533, 0.7742], ["O", 0.4947, 0.0171, 0.9673], ["Sr", 0.0193, 0.549, 0.6669], ["Sr", 0.6019, 0.4987, 0.8675], ["Sr", 0.1438, 0.0327, 0.848], ["O", 0.6631, 0.3452, 0.9647], ["O", 0.8453, 0.6657, 0.9632], ["O", 0.1771, 0.4922, 0.9242], ["N", 0.1524, 0.7595, 0.9104], ["O", 0.7752, 0.5058, 0.652], ["O", 0.8375, 0.0825, 0.6168], ["O", 0.5156, 0.975, 0.5557], ["N", 0.0153, 0.6155, 0.7134], ["N", 0.6685, 0.8659, 0.7245], ["Mg", 0.8159, 0.0901, 0.6542], ["Mg", 0.7156, 0.7372, 0.747], ["N", 0.1588, 0.2385, 0.881], ["Sr", 0.2505, 0.8928, 0.7971], ["Mg", 0.0314, 0.849, 0.5696], ["O", 0.3239, 0.4169, 0.8031], ["O", 0.1368, 0.3137, 0.9658], ["Mg", 0.3516, 0.9276, 0.9024], ["Sr", 0.4372, 0.611, 0.6969], ["Sr", 0.8628, 0.1526, 0.7978], ["Mg", 0.0561, 0.4305, 0.5754], ["Mg", 0.037, 0.5508, 0.9093], ["O", 0.145, 0.3627, 0.6062], ["Mg", 0.2924, 0.4863, 0.9549], ["Sr", 0.1734, 0.7214, 0.8619], ["O", 0.9187, 0.7743, 0.7608], ["Mg", 0.2551, 0.2096, 0.8015], ["O", 0.8053, 0.738, 0.6827], ["Mg", 0.9887, 0.8677, 0.6689], ["Sr", 0.7125, 0.7554, 0.5764], ["Sr", 0.3618, 0.5326, 0.5864], ["Sr", 0.6044, 0.8773, 0.8862], ["N", 0.9806, 0.2499, 0.552], ["Mg", 0.8638, 0.6663, 0.71], ["Mg", 0.2804, 0.7027, 0.9315], ["Sr", 0.9254, 0.661, 0.6154], ["Mg", 0.7781, 0.8956, 0.6914], ["O", 0.1802, 0.6951, 0.7667], ["O", 0.0492, 0.7737, 0.8303], ["Mg", 0.9967, 0.3525, 0.9494], ["N", 0.6217, 0.2781, 0.5605], ["O", 0.4475, 0.4571, 0.9634], ["Mg", 0.798, 0.4526, 0.5706], ["Mg", 0.2053, 0.8249, 0.6959], ["N", 0.0359, 0.0933, 0.8119], ["Mg", 0.9587, 0.3007, 0.621], ["O", 0.5187, 0.5125, 0.5597], ["O", 0.7216, 0.3616, 0.8646], ["O", 0.9602, 0.2153, 0.7555], ["N", 0.1418, 0.8311, 0.6589], ["N", 0.9713, 0.9859, 0.9223], ["Sr", 0.0702, 0.8426, 0.9477], ["Mg", 0.8389, 0.3193, 0.8855], ["Sr", 0.6755, 0.3047, 0.6289], ["O", 0.6057, 0.6805, 0.7774], ["Mg", 0.9095, 0.955, 0.6259], ["Sr", 0.2585, 0.9838, 0.6204], ["N", 0.8887, 0.4063, 0.5989], ["Mg", 0.3536, 0.7957, 0.5698], ["O", 0.4681, 0.8673, 0.9208], ["N", 0.9686, 0.044, 0.6683], ["N", 0.3569, 0.1254, 0.8222], ["O", 0.8648, 0.3952, 0.9215], ["O", 0.5997, 0.3943, 0.7829], ["O", 0.6917, 0.5544, 0.729], ["Sr", 0.6488, 0.3491, 0.6988], ["Mg", 0.8734, 0.8131, 0.9015], ["Sr", 0.4423, 0.7741, 0.7563], ["O", 0.6507, 0.9312, 0.669], ["O", 0.6832, 0.157, 0.7048], ["O", 0.0386, 0.9296, 0.6044], ["Sr", 0.7409, 0.1328, 0.5765], ["N", 0.8604, 0.6538, 0.5638], ["O", 0.4059, 0.8949, 0.8681], ["Mg", 0.484, 0.1919, 0.7892], ["O", 0.1736, 0.044, 0.9744], ["Mg", 0.835, 0.4874, 0.9521], ["O", 0.3595, 0.7867, 0.705], ["Sr", 0.5522, 0.7852, 0.6345], ["Sr", 0.7116, 0.0971, 0.7446], ["Mg", 0.8554, 0.0135, 0.9489], ["Sr", 0.1332, 0.3403, 0.8362], ["Mg", 0.0907, 0.7661, 0.7435], ["O", 0.4841, 0.7736, 0.593], ["Sr", 0.5034, 0.1395, 0.8589], ["O", 0.4137, 0.1254, 0.9046], ["N", 0.4144, 0.2491, 0.6133], ["Mg", 0.4079, 0.0744, 0.5616], ["Sr", 0.8593, 0.8017, 0.8072], ["O", 0.3198, 0.1935, 0.5563], ["Mg", 0.9621, 0.1132, 0.8949], ["N", 0.35, 0.6811, 0.9643], ["O", 0.6873, 0.859, 0.9641], ["Sr", 0.2971, 0.3523, 0.6399], ["Mg", 0.4845, 0.3314, 0.5764], ["O", 0.8391, 0.1698, 0.9621], ["O", 0.7937, 0.1243, 0.8897], ["N", 0.485, 0.0351, 0.7672], ["O", 0.3095, 0.5346, 0.7379], ["Mg", 0.5142, 0.8641, 0.9558], ["O", 0.8845, 0.2904, 0.6553]]}, "definitions": "The barrier for holes is the channel's valence edge less the insulator's, and that for electrons is the insulator's conduction edge less the channel's. By our own rule, the glass's valence edge passes over one filled level for every 20 anions, which in oxides usually puts it 0.2 to 0.7 eV under the highest, and with nitrogen can put it further. Its conduction edge passes over up to as many empty levels that are spread over fewer than ten atoms.", "notes_on_the_results": {"known_limit": "Against 12 measured cases on GaN and SiC, ten of this method's conduction edges were within about 0.8 eV, as often high as low. MgO's was about 3 eV too low, and that of an oxide of Al and Ti 1.5 eV too high. So a change in the barrier for electrons between insulators was no better than predicting none. "}, "run_times": ["r²SCAN and HSE06 on the channel's crystal (4 atoms): 11 s on 16 vCPUs (Intel Xeon).", "melt, quench and vibrations of the glass with PET-MAD, 6 runs (116 atoms): 2,055 to 2,595 s each on 4 vCPUs (AMD EPYC).", "r²SCAN relaxation of the glass in the DFT code, 6 runs (116 atoms): 196 to 505 s each on 16 vCPUs (AMD EPYC, Intel Xeon).", "levels of the glass in the DFT code, once with HSE06 and twice with dielectric-dependent PBE0, 5 runs (116 atoms): 352 to 1,604 s each on 16 vCPUs (AMD EPYC, Intel Xeon).", "melt and quench of the insulator on the channel with PET-MAD, 10 runs (303 atoms): 872 to 2,038 s each on 16 vCPUs (AMD EPYC, Intel Xeon).", "r²SCAN relaxation of the stack in the DFT code, 10 runs (393 atoms): 488 to 1,512 s each on 16 vCPUs (AMD EPYC, Intel Xeon)."]}